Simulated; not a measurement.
{"formula": "Tl2SnAs2Se6", "space_group": "P-3", "property": "effective masses", "method": {"name": "r²SCAN+rVV10 without spin–orbit coupling or phonons, as the bare bands' conductivity masses, averaged over each edge's carriers at 300 K", "program": "The DFT code and BoltzTraP2 26.3.1", "known_error": "In our tests against HSE06 with spin–orbit coupling, r²SCAN's mean masses were 8% off for the electrons of 12 semiconductors and 13% off for the holes of nine, which were mostly too light."}, "notes": ["A carrier's mass is the harmonic mean over directions.", "The distance to the next band is the least at one k-point, among the states within 0.1 eV of the edge.", "Coordinates of k are in the reciprocal axes of the conventional cell.", "The remaining notes are on the crystal's structure and ground state.", "Without spin–orbit coupling, a narrow gap in r²SCAN+rVV10 of a compound of Sb, Te, Hg or Tl can be too wide as well as too narrow."], "values": {"electron_mass_mₑ": 0.4, "electron_masses_by_direction_mₑ": {"in the ab plane": 0.41, "along c": 0.38}, "electron_density_of_states_mass_mₑ": 0.4, "effective_density_of_conduction_states_at_300_K_per_cm3": 6.3e+18, "conduction_bottom_at": "A", "distance_to_the_next_conduction_band_eV": 1.03, "hole_mass_mₑ": 0.87, "hole_masses_by_direction_mₑ": {"in the ab plane": 0.74, "along c": 1.3}, "hole_density_of_states_mass_mₑ": 3.6, "effective_density_of_valence_states_at_300_K_per_cm3": 1.7e+20, "valence_top_at": "near k = (0.1, 0.15, 0.3)", "distance_to_the_next_valence_band_eV": 0.07}, "structure": {"cell": {"a": 7.017, "c": 7.291}, "sites": [["Tl", "2d", "1/3", "2/3", 0.3828], ["Sn", "1a", 0, 0, 0], ["As", "2d", "1/3", "2/3", 0.9262], ["Se", "6g", 0.1054, 0.333, 0.7605]], "relaxed_in": "r²SCAN+rVV10", "starting_structure": "a calculated one, made by putting other elements into a structure from the Materials Project or the Crystallography Open Database and relaxing it with the learned potential PET-OMat"}, "ground_state": {"method": "r²SCAN+rVV10", "program": "dft", "energy_above_hull_meV_per_atom": 0, "magnetic_order": "none"}, "run_times": {"this_property": ["r²SCAN+rVV10 single point with band energies, 6 runs (11 atoms, 81 k-points): from 9 s (bands at 36 k-points) to 31 s (bands at 320 k-points) on 16 vCPUs (Intel Xeon), summing to 2.1 min.", "r²SCAN+rVV10 single point with band energies (11 atoms, 81 k-points, bands at 1 k-point): 14 s on 4 vCPUs (Intel Xeon).", "BoltzTraP2, band interpolation and Boltzmann transport (11 atoms, 4 bands, 780 irreducible k-points): 20 s on 4 vCPUs (Intel Xeon).", "Together these used 36 vCPU-minutes."]}}